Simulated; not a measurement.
{"property": "capture of carriers at a defect's level", "host": "silicon", "formula": "Si", "space_group": "Fd-3m", "defect": "Ag on a site of Si next to an interstitial H", "symbol": "Ag_Si–H_i", "level": "(0/-1)", "series": ["Capture at the levels of Ag_Si–H_i in silicon", "Capture at the (0/-1) level of Ag_Si in silicon, alone and with a neighbouring defect", "Capture at the (0/-1) level of H_i in silicon, alone and with a neighbouring defect"], "method": "Every value is calculated by DFT, and not measured, in our plane-wave PAW DFT code. Each is under its method's name: the screened hybrid HSE06; DD-r²SCAN, which is r²SCAN with a share of 1/ε∞ = 0.089 of unscreened exact exchange; the middle-range hybrid HISS; or plain r²SCAN, whose gap is too narrow. The cell has 216 sites, on r²SCAN's lattice, with a shifted 2×2×2 k-mesh and smooth cutoffs centred on 480 eV (HSE06 and HISS) and 510 eV (DD-r²SCAN and r²SCAN). Each charge's start came from a search of many sites, shapes and spins in r²SCAN and HSE06, on an earlier build. HSE06 relaxed those starts. To find two states that a downhill path joins, one charge's structure is then given the other charge and relaxed. Each method relaxed both states at those spins, and followed each along the line through the minima, with closed shells kept unpolarised. Lower electronic states were searched for at both minima's structures, and not at the other points. The points take a looser SCF tolerance than the default, which moved a test's energy by under 0.2 meV. Where the carrier leaves its orbital on the defect, the difference of the two curves is extended as a straight line. Levels have Kumagai and Oba's correction (Phys. Rev. B 89, 195205), and count from that method's own band edges. Cross-sections follow Alkauskas, Yan and Van de Walle (Phys. Rev. B 90, 075202), on each method's anharmonic curves. All take HSE06's electron–phonon coupling with the bands within 26 meV of the edge, uncorrected for the cell's charge, and a point charge's Sommerfeld factor at HSE06's harmonic mean mass. That analysis is by our own code. There is no spin–orbit coupling, dispersion term, vibrational entropy or narrowing of the gap by vibrations.", "lab_check": {"result": "This kind missed most of the marks that were set before it was compared with measurements. Only its levels passed. The figures are HSE06's, mostly for Si, Ge and GaN, and no gate oxide or silicon nitride was checked.", "levels": "Passed in HSE06 and DD-r²SCAN, and missed in the other two. 55 of 57 were found, and missed by 0.13 eV on average (10% of the gap), and by up to 0.67. DD-r²SCAN's missed by 0.13, HISS's by 0.18 and r²SCAN's by 0.28. Differences within a host missed by 0.14 eV, which is 90% of their mean size, though those over 0.2 eV had the right sign in 93% of pairs. The only three in oxides (Ga₂O₃ and ZnO) were all about 0.4 eV too shallow (34 to 71% of their depth). HSE06's gaps of GaN and AlN are 8% too narrow, and the other hybrids' 5 to 16% too wide. Oxides' gaps may be further off.", "relaxation_energies": "Missed. 20 were too large by 0.17 eV on average (53% of the measured mean), as an offset and not a factor, and the other hybrids' were larger still. In GaN about 0.07 eV of that comes from how the measured ones are defined. Changes within a host were good to 28%, and those over 0.1 eV had the right sign in 96% of pairs. Ten phonon energies were 37% too low, largely as they leave out the ions beyond the cell.", "light": "Missed. All 16 energies were too low, by 0.45 eV on average (17%; DD-r²SCAN's missed by 12% and HISS's by 11%) and by up to 1.3 in ZnO, though changes over 0.2 eV within a host all had the right sign. Ten widths in GaN were within 11% on average, but their order was unreliable.", "cross_sections": "Missed badly. 30 of 44 got a value. The 16 that release under three times their relaxation energy were off by a median factor of 10, and by up to 10⁵. The other 14 were off by a median factor of about 6,000, and by up to 10¹⁰ or more, nearly all too low, as were all 7 at attractive centres.", "barriers": "Missed. The cross-sections' own had a value for only 11, which missed by 0.02 eV on average, or as much as their size. Of the 16 classical barriers on the curves, 8 were under 0.1 eV, and the rest were 0.12 to 2.3 eV. So a high barrier or a small cross-section here doesn't show that the real capture is slow."}, "known_error": "A random sample, of 69 levels of 25 defects, was repeated in HSE06 in a cell about twice as large, at one k-point. In gaps over 2 eV the levels moved by 0.3% of the gap on average, the relaxation energies by 1.5% of their mean and the barriers by 5% of theirs. In narrower gaps those were 1.3%, 7% and 27%, the last mostly in a few cases. Cross-sections typically moved under twofold, but at worst by over 10⁵ (in Ge). By the later, fuller set of those repeats, about one in nine distances between the minima, and one in seven Huang–Rhys factors, moved by 10% or more. Searching 26 crossings in all coordinates changed their barriers by about 20% of their mean, and lowered 5 by over 0.1 eV. In a small cell, VASP's HSE06 repeated 172 sums of the two relaxation energies to 0.3% of their mean in the wider gaps, and to 0.5% in the narrower. In one more it ended in another electronic state, and was 55% higher. A barrier that rests on an extended curve is rough. Searching 61 defects again, with three times the random moves, found a lower state at 7 of their 183 stable charges (4%).", "definitions": "Q is the mass-weighted distance along the straight line from the higher charge's minimum (x = 0) to the lower's (x = 1). A charge's relaxation energy is its energy at the other's structure above its own minimum. Its phonon energy is from the cell's curvature along Q about that minimum, and its Huang–Rhys factor counts the phonons in its relaxation. A barrier on the curves is the least classical energy at which the two states meet, with the carrier at its band's edge. Tunnelling or a crossing off the line can make a real activation energy far lower, and a repulsive centre's field adds to it. Marcus's is (released − λ)²/4λ, for the mean relaxation energy λ, where the two are within twofold. A capture is inverted if it releases more than the final charge's relaxation energy. Light's energies are vertical ones, between the level and that band's edge. They're given where they lie in the gap and both charges keep the carrier on the defect, and don't show that it glows. A width is at half height, for a Gaussian. It takes one vibration along the line for all those in the cell, and so is narrower than they would give wherever soft and stiff ones both take part. A cross-section is for direct capture by many phonons alone, into one final structure, and is the coefficient over √(3kT/m), with the density-of-states mass. It leaves out capture through excited or hydrogen-like states, other vibrations, Auger capture and light, so a real one can be far larger. The carrier is taken to be in its band, though many oxides trap holes by themselves. A host's atom between the sites, with an empty site beside it, has sometimes just swung aside by about 1 Å, with its bonds whole. A small v is a vacancy.", "notes_with_values_in_HSE06_unless_they_name_another_method": ["Some of these results are doubtful; see the notes after them."], "band_gap_eV": {"HSE06": 1.14, "DD-r²SCAN": 1.15, "HISS": 1.42, "r²SCAN": 0.77}, "level_above_valence_band_eV": {"HSE06": 0.76, "DD-r²SCAN": 0.75, "HISS": 0.96, "r²SCAN": 0.56}, "distance_between_the_minima_u½Å": {"HSE06": 3.04, "DD-r²SCAN": 2.36, "HISS": 2.78, "r²SCAN": 2.12}, "longest_move_of_an_atom_Å": {"HSE06": 0.36, "DD-r²SCAN": 0.22, "HISS": 0.36, "r²SCAN": 0.14}, "states": [{"charge": 0, "net_spin_μB": 2, "structure_in_HSE06": "One H lies between the sites, with 1 Si at 1.48 Å. One Ag lies 0.71 Å from a 4-fold site of Si, with 1 H at 1.91 Å and 3 Si at 2.44 Å. Those two atoms are 1.91 Å apart.", "relaxation_energy_eV": {"HSE06": 0.16, "DD-r²SCAN": 0.14, "HISS": 0.17, "r²SCAN": 0.12}, "phonon_energy_meV": {"HSE06": 13, "DD-r²SCAN": 15, "HISS": 15, "r²SCAN": 15}, "Huang_Rhys_factor": {"HSE06": 12.0, "DD-r²SCAN": 9.3, "HISS": 11.0, "r²SCAN": 7.8}}, {"charge": -1, "net_spin_μB": 1, "structure_in_HSE06": "One H lies between the sites, with 1 Si at 1.48 Å. One Ag lies 0.58 Å from a 4-fold site of Si, with 1 H at 1.86 Å and 3 Si at 2.37 to 2.46 Å. Those two atoms are 1.86 Å apart.", "relaxation_energy_eV": {"HSE06": 0.13, "DD-r²SCAN": 0.13, "HISS": 0.14, "r²SCAN": 0.09}, "phonon_energy_meV": {"HSE06": 11, "DD-r²SCAN": 14, "HISS": 13, "r²SCAN": 14}, "Huang_Rhys_factor": {"HSE06": 12.0, "DD-r²SCAN": 9.2, "HISS": 11.0, "r²SCAN": 6.1}}], "electron_capture": {"reaction": "Ag_Si–H_i(0) + e⁻ → Ag_Si–H_i(-1)", "centre": "neutral", "energy_released_eV": {"HSE06": 0.38, "DD-r²SCAN": 0.4, "HISS": 0.46, "r²SCAN": 0.22}, "barrier_rests_on_an_extended_curve_in": "HSE06, DD-r²SCAN, HISS and r²SCAN", "barrier_on_the_curves_eV": {"HSE06": 0.19, "DD-r²SCAN": 0.19, "HISS": 0.3}, "Marcus's_barrier_eV": {"HSE06": 0.1, "DD-r²SCAN": 0.13, "HISS": 0.15, "r²SCAN": 0.03}, "emitted_light_eV": {"HSE06": 0.25, "DD-r²SCAN": 0.27, "HISS": 0.32, "r²SCAN": 0.13}, "its_width_at_0_K_eV": {"HSE06": 0.08, "DD-r²SCAN": 0.09, "HISS": 0.09, "r²SCAN": 0.05}, "absorbed_light_that_frees_the_carrier_eV": {"HSE06": 0.54, "DD-r²SCAN": 0.54, "HISS": 0.63, "r²SCAN": 0.34}, "direct_multiphonon_cross_section_at_300_K_cm²": {"HSE06": 1.3e-17, "DD-r²SCAN": 9.7e-18, "HISS": 6.9e-19, "r²SCAN": 9.9e-17}, "its_range_among_the_hybrids_in_decades": 1.3, "in_HSE06": {"coupling_eV_per_u½Å": 0.0048, "coupling_taken_at": "Ag_Si–H_i(-1)", "Sommerfeld_factor_at_300_K": 1.0, "coefficient_at_300_K_cm³_per_s": 2.7e-10, "cross_section_cm²": {"150 K": 6.4e-19, "450 K": 5.5e-17}, "its_activation_energy_near_300_K_eV": 0.1}}, "hole_capture": {"reaction": "Ag_Si–H_i(-1) + h⁺ → Ag_Si–H_i(0)", "centre": "attractive", "energy_released_eV": {"HSE06": 0.76, "DD-r²SCAN": 0.75, "HISS": 0.96, "r²SCAN": 0.56}, "barrier_rests_on_an_extended_curve_in": "HSE06, DD-r²SCAN and r²SCAN", "barrier_on_the_curves_eV": {"HSE06": "1.3 to 2.3, by where the extension begins", "DD-r²SCAN": 0.93, "HISS": "not found, as too few points count", "r²SCAN": 0.39}, "Marcus's_barrier_eV": {"HSE06": 0.66, "DD-r²SCAN": 0.72, "HISS": 1.04, "r²SCAN": 0.49}, "emitted_light_eV": {"HSE06": 0.6, "DD-r²SCAN": 0.61, "HISS": 0.79, "r²SCAN": 0.44}, "its_width_at_0_K_eV": {"HSE06": 0.1, "DD-r²SCAN": 0.11, "HISS": 0.11, "r²SCAN": 0.1}, "absorbed_light_that_frees_the_carrier_eV": {"HSE06": 0.89, "DD-r²SCAN": 0.88, "HISS": 1.1, "r²SCAN": 0.64}, "doubts_on_the_cross_section": "An attractive centre often captures much faster through its hydrogen-like states.", "direct_multiphonon_cross_section_at_300_K_cm²": {"DD-r²SCAN": 1.5e-24, "r²SCAN": 8.1e-19}, "in_HSE06": {"coupling_eV_per_u½Å": 0.01, "coupling_taken_at": "Ag_Si–H_i(0)", "Sommerfeld_factor_at_300_K": 6.9}}, "agreement_between_methods": {"the_level_lies": {"in the gap's upper half": "HSE06, DD-r²SCAN, HISS and r²SCAN"}, "the_lower_barrier_on_the_curves_is": {"the electron's": "DD-r²SCAN and r²SCAN"}, "the_electron's_capture_is": {"inverted": "HSE06, DD-r²SCAN, HISS and r²SCAN"}, "the_hole's_capture_is": {"inverted": "HSE06, DD-r²SCAN, HISS and r²SCAN"}, "range_of_λ_among_the_hybrids_as_percent_of_its_mean": 15}, "atoms_in_HSE06": {"orbital_that_takes_the_carrier": "By Löwdin's projections at x = 0.5 and one k-point, which can make like atoms differ, it has 29% on Si2 (mostly p), 25% on Si4 (mostly p) and 6% on Ag1 (mostly p), and 9% on the half of the atoms that is furthest from the defect.", "bonds_and_near_distances_that_change_most_Å_from_0_to_-1": ["Si2–Ag1 2.437 → 2.368", "Si4–Ag1 2.438 → 2.369", "H1–Ag1 1.908 → 1.857", "Si9–Si2 2.330 → 2.298", "Si8–Si4 2.330 → 2.298", "Si10–Si9 2.356 → 2.329"], "columns": "atom | place at x = 0, in Å from the defect's middle | move to x = 1, in Å | moments at x = 0 and 1, in μB", "nearest_atoms": ["Ag1 | 0.55 0.55 0.55 | 0.04 -0.16 -0.16 | 0.31 0.17", "H1 | -0.55 -0.55 -0.55 | -0.31 0.13 0.12 | 0.01 0.01", "Si1 | -1.40 -1.40 -1.40 | -0.04 0.02 0.02 | 0.01 0.01", "Si2 | 1.64 -1.33 1.64 | -0.09 -0.01 0.04 | 0.26 0.07", "Si3 | -1.33 1.64 1.64 | 0.12 -0.08 -0.08 | 0.26 0.23", "Si4 | 1.64 1.64 -1.33 | -0.09 0.04 -0.01 | 0.26 0.07", "Si5 | -2.65 0.13 -2.64 | -0.02 0.00 -0.02 | 0.01 0.00", "Si6 | 0.13 -2.65 -2.64 | 0.01 0.05 0.05 | 0.01 0.01", "Si7 | -2.64 -2.65 0.13 | -0.02 -0.02 0.00 | 0.01 0.00", "Si8 | 0.13 2.88 -2.60 | 0.01 0.05 -0.05 | 0.04 0.00", "Si9 | 0.13 -2.60 2.88 | 0.01 -0.05 0.05 | 0.04 0.00", "Si10 | 1.50 -3.96 4.24 | 0.00 -0.03 0.04 | 0.03 0.00"]}, "curves_in_HSE06": {"columns": "x | Q in u½Å | the cell's energy in eV above its own minimum, of Ag_Si–H_i(0) | of Ag_Si–H_i(-1). Brackets mark a point that the curve leaves out, as one charge's electrons are changing their state there or before it, and a dash one that wasn't obtained.", "points": ["-3.03 | -9.20 | 2.572 | –", "-2.25 | -6.83 | 1.397 | –", "-1.55 | -4.71 | 0.630 | –", "-0.84 | -2.54 | 0.166 | (0.302)", "0.00 | 0.00 | 0.000 | 0.131", "0.25 | 0.76 | 0.012 | 0.072", "0.50 | 1.52 | 0.044 | 0.032", "0.75 | 2.28 | 0.093 | 0.008", "1.00 | 3.04 | 0.158 | 0.000", "1.84 | 5.58 | 0.499 | 0.118", "2.67 | 8.13 | 1.104 | 0.561", "3.51 | 10.67 | (2.004) | 1.378", "4.35 | 13.21 | (3.158) | 2.503"]}, "host_crystal": {"primitive_cell_Å": ["0.0000 2.7221 -2.7221", "-2.7221 -2.7221 0.0000", "0.0000 2.7221 2.7221"], "supercell_matrix": [[-3, -6, -3], [-3, 0, 3], [-3, 0, -3]], "nearest_image_Å": 16.3, "means_over_directions_in_HSE06": {"optical_permittivity": 11.22, "static_permittivity": 11.2}, "masses_of_one_band_and_valley_in_HSE06": {"electron": {"density_of_states": 0.32, "harmonic_mean": 0.26}, "hole": {"density_of_states": 0.57, "harmonic_mean": 0.22}}}, "notes_on_the_results": {"notes_with_values_in_HSE06_unless_they_name_another_method": ["Ag_Si–H_i(0) has parallel spins that are shared among several atoms, which a hybrid's single determinant may favour too much.", "In the search for starts Ag_Si–H_i(0) had another spin within 0.1 eV, so its spin is undecided."]}, "run_times": ["HSE06 relaxation and search for lower electronic states in our DFT code, 2 runs (217 atoms): 63 to 107 s each on one H200.", "HSE06 relaxation and search for lower electronic states in our DFT code (217 atoms): 70 s on one H100.", "HSE06 in our DFT code: both charges' relaxations, the points of both curves, and the searches for lower electronic states (217 atoms): 564 s on one H200.", "HSE06 relaxation of the perfect supercell, and band edges in the primitive cell, in our DFT code (216 atoms): 28 s on one H200.", "HSE06 electron–phonon couplings with the band edges in our DFT code (217 atoms): 665 s on one H200.", "DD-r²SCAN in our DFT code: both charges' relaxations, the points of both curves, and the searches for lower electronic states (217 atoms): 837 s on one H200.", "DD-r²SCAN relaxation of the perfect supercell, and band edges in the primitive cell, in our DFT code (216 atoms): 21 s on one H200.", "HISS in our DFT code: both charges' relaxations, the points of both curves, and the searches for lower electronic states (217 atoms): 629 s on one H200.", "HISS relaxation of the perfect supercell, and band edges in the primitive cell, in our DFT code (216 atoms): 29 s on one H200.", "r²SCAN in our DFT code: both charges' relaxations, the points of both curves, and the searches for lower electronic states (217 atoms): 2,713 s on 32 vCPUs (AMD EPYC).", "r²SCAN relaxation of the perfect supercell, and band edges in the primitive cell, in our DFT code (216 atoms): 48 s on 32 vCPUs (AMD EPYC)."]}